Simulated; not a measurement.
{"formula": "CrF5", "space_group": "Pbcm", "property": "a calculation that gave no result", "of": {"calculation": "magnetocrystalline anisotropy", "settings": {"functional": "r2SCAN", "self-consistent": false}}, "method": {"name": "magnetocrystalline anisotropy, for the crystal as relaxed in r²SCAN+U+rVV10 (U = 1 eV on Cr)", "program": "dft"}, "notes": ["The remaining notes are on the crystal's structure and ground state.", "In our tests on five chlorides and bromides, the gap in r²SCAN with a U was up to 1.5 eV too narrow. We have tested no fluoride, whose gap may be several eV too narrow.", "r²SCAN+U+rVV10 can choose the wrong magnetic order, or give one to a crystal that really has none."], "structure": {"cell": {"a": 7.473, "b": 7.51, "c": 5.499}, "sites": [["Cr", "4d", 0.2409, 0.0886, 0.25], ["F", "4c", 0.1511, 0.25, 0], ["F", "4d", 0.0243, 0.0217, 0.25], ["F", "4d", 0.4196, 0.2277, 0.25], ["F", "8e", 0.3141, 0.5506, 0.5253]], "relaxed_in": "r²SCAN+U+rVV10 (U = 1 eV on Cr)", "starting_structure": "a calculated one from the Materials Project"}, "ground_state": {"method": "r²SCAN+U+rVV10", "program": "dft", "energy_above_hull_meV_per_atom": 0, "magnetic_order": "antiferromagnetic"}, "notes_on_the_results": {"notes": ["The anisotropy is not settled, since the spins' response to spin–orbit coupling comes out unstable. An unstable response may be the method's fault, or the calculated collinear order may be no minimum."]}, "run_times": {"this_calculation": ["r²SCAN single point with force-theorem magnetic anisotropy, stopped by an error, 3 runs (24 atoms, 45 k-points, spin-polarised): 39 to 72 s each on 16 vCPUs (AMD EPYC), summing to 2.9 min."]}}